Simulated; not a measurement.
{"formula": "Li4P2S6", "space_group": "P-3m1", "property": "doping limits", "method": {"name": "r²SCAN supercells of the charged native defects, at one k-point, corrected for their size, and set against HSE06's band edges", "program": "VASP 6.6.1, with our DFT code for the band edges and the permittivity, and pydefect 0.10.1 for the correction", "known_error": "Where two crystals' limits differed by 0.75 eV or more, the one with the lower value had reached the higher measured carrier density in 26 of 26 p-type pairs, mostly against three oxides, and 36 of 47 n-type ones, and in wide gaps the limits can be too hopeful by 0.7 eV or more."}, "notes": ["The limits are from vacancies of Li, P and S; the vacancy of a whole P₂S₆ group; interstitial Li, P and S; the antisites Li on P, Li on S, P on Li, P on S, S on Li and S on P. Net charges are in brackets, with any spin. The elements' usual charges are no guide here, so each is taken with its electrons paired at growing charges of both signs, up to one that is too great for it, and beyond 4 only as far as its ions' full charges lead. One that involves only Li keeps its usual charge, though. Unpaired electrons are tried where one of those states has a level for them. A listed state needn't be the defect's stable one anywhere in the gap, and at a high charge may include carriers that the host traps beside it. A defect that rebuilds its bonds in a way that wasn't calculated may cost less, which would make a limit too hopeful. No group was calculated as an interstitial. The supercell has 72 atoms, and its images lie 10.5 Å apart. There, at one mean-value k-point, away from Γ, VASP relaxed 297 defect structures with PBEsol, and then, with r²SCAN, each defect's best at each charge that it held. A relaxation stops, often at its first step in the second functional, once it is predicted to gain under 4 meV more in the first or 8 meV in the second, and that gain is counted. One that runs out of steps may have up to 50 meV left. The size correction (after Kumagai and Oba) uses a static permittivity of 9.2 to 11.3 by axis.", "A limit is the Fermi level at which the first of these native defects costs nothing, and says nothing of whether a dopant dissolves or is shallow.", "The remaining notes are on the crystal's structure and ground state.", "The gap in r²SCAN is typically 20 to 30% too narrow, by our tests."], "caution": "The crystal's structure or ground state is in some doubt; see the notes after the results.", "values": {"host_band_gap_eV": 3.72, "p_type_limit_above_valence_band_eV": -0.05, "n_type_limit_below_conduction_band_eV": 1.4, "growth_for_these_limits": "the best for each doping"}, "structure": {"cell": {"a": 10.541, "c": 6.608}, "sites": [["Li", "6g", 0.3331, 0, 0], ["Li", "6h", 0.3335, 0, 0.5], ["P", "2c", 0, 0, 0.3302], ["P", "2d", "1/3", "2/3", 0.1654], ["P", "2d", "1/3", "2/3", 0.8239], ["S", "6i", 0.1082, 0.8918, 0.7412], ["S", "6i", 0.2253, 0.7747, 0.2392], ["S", "6i", 0.4416, 0.5584, 0.7534]], "relaxed_in": "r²SCAN", "starting_structure": "a calculated one from the Materials Cloud three-dimensional crystals database, as copied in the data set Massive Atomic Diversity"}, "ground_state": {"method": "r²SCAN", "program": "our DFT code", "energy_above_hull_meV_per_atom": 0, "magnetic_order": "none"}, "notes_on_the_results": {"notes": ["Aligned by the mean electrostatic potential, HSE06's valence-band top lies 0.45 eV below r²SCAN's, and its conduction-band bottom 0.19 eV above r²SCAN's, whose gap is 3.08 eV with the supercell's settings. The chemical potentials are bounded by the crystal's competing phases, calculated in our DFT code with r²SCAN at 0 K. Any lower form of its own formula is ignored.", "p-type limit: −0.05 eV, counted from the valence-band top into the gap, and so inside the band. Only with the Fermi level there would the P vacancy (+), P on Li (2+) and interstitial Li (+) cost nothing. In a gap this wide, the error in that edge leaves it open whether p-type doping is hindered. This is in the growth that favours p-type doping most, with chemical potentials, counted from the elements at 0 K, of −2.59 eV for Li, −0.92 eV for P and −0.02 eV for S.", "In that growth, with the Fermi level at the valence-band top, the formation energies, in the order in which the donors would pin it, are 0.05 eV for the P vacancy (+), 0.10 eV for P on Li (2+), 0.05 eV for interstitial Li (+), 0.46 eV for the S vacancy (2+), 0.49 eV for Li on P (2+), 0.78 eV for Li on S (3+), 0.81 eV for the P vacancy (3+), 0.87 eV for S on Li (3+), 0.72 eV for S on Li (2+, spin 1/2), 1.45 eV for the P₂S₆ vacancy (4+), 0.83 eV for interstitial S (2+), 1.36 eV for Li on P (3+, spin 1/2), 1.39 eV for interstitial P (3+), 1.41 eV for P on S (3+), 2.02 eV for Li on P (4+), 0.51 eV for S on P (+), 1.29 eV for Li on S (2+, spin 1/2), 3.47 eV for P on S (5+), 1.67 eV for P on S (2+, spin 1/2), 3.54 eV for P on S (4+, spin 1/2), 0.90 eV for S on Li (+), 1.82 eV for interstitial P (2+, spin 1/2), 3.05 eV for the P₂S₆ vacancy (3+, spin 1/2), 1.26 eV for interstitial S (+, spin 1/2), 1.39 eV for Li on S (+), 1.59 eV for the S vacancy (+, spin 1/2), 1.84 eV for P on Li (+, spin 1/2), 1.85 eV for Li on P (+, spin 1/2), 4.35 eV for the P₂S₆ vacancy (2+), 2.36 eV for interstitial P (+), 3.02 eV for P on S (+) and 6.13 eV for the P₂S₆ vacancy (+, spin 1/2). Where a defect costs more at a greater charge, by these energies it never takes that charge with the Fermi level in the gap. Around the P vacancy (+), one S atom nearby moves 2.0 Å, into the empty site, and then has 2 S at 2.04 Å and 1 P at 2.31 Å.", "n-type limit: 1.40 eV, counted from the conduction-band bottom into the gap. With the Fermi level there, the Li vacancy (−) costs nothing. This is in the growth that favours n-type doping most, with chemical potentials, counted from the elements at 0 K, of −1.86 eV for Li, 0.00 eV for P and −0.81 eV for S, in equilibrium with elemental P and solid Li₂S from the Materials Project.", "In that growth, with the Fermi level at the conduction-band bottom, the formation energies, in the order in which the acceptors would pin it, are −1.40 eV for the Li vacancy (−), −2.11 eV for P on S (3−), −0.52 eV for P on S (−), −1.59 eV for the S vacancy (4−), −1.12 eV for Li on P (4−), −0.42 eV for P on S (2−, spin 1/2), −0.41 eV for the S vacancy (2−), −0.50 eV for Li on S (3−), −0.13 eV for Li on P (3−, spin 1/2), 0.01 eV for P on Li (2−), 0.04 eV for P on Li (4−), 0.10 eV for S on P (7−), 0.13 eV for the P vacancy (5−), 0.12 eV for the P vacancy (4−, spin 1/2), 0.30 eV for interstitial S (4−), 0.44 eV for S on Li (3−), 0.44 eV for the P vacancy (3−), 0.46 eV for interstitial P (3−), 0.16 eV for the S vacancy (−, spin 1/2), 0.48 eV for interstitial S (2−), 0.97 eV for interstitial P (4−, spin 1/2), 0.99 eV for S on P (4−, spin 1/2), 0.75 eV for interstitial S (3−, spin 1/2), 0.52 eV for Li on S (2−, spin 1/2), 0.98 eV for S on P (3−), 1.68 eV for S on P (5−), 0.95 eV for S on Li (2−, spin 1/2), 0.95 eV for Li on P (2−), 1.19 eV for interstitial P (2−, spin 1/2), 1.21 eV for S on P (2−, spin 1/2), 1.06 eV for Li on S (−), 2.19 eV for the P vacancy (2−, spin 1/2), 1.14 eV for interstitial P (−), 1.31 eV for S on Li (−), 1.84 eV for P on Li (−, spin 1/2), 1.97 eV for S on P (−), 2.20 eV for the P vacancy (−), 2.34 eV for interstitial S (−, spin 1/2) and 3.00 eV for Li on P (−, spin 1/2). Where a defect costs more at a greater charge, by these energies it never takes that charge with the Fermi level in the gap. For the P₂S₆ vacancy (2−), the P₂S₆ vacancy (4−), a lower form of interstitial S (4−), a lower form of P on Li (4−) and a lower form of S on P (7−) there is only a rough estimate from PBEsol, by which each would pin the Fermi level later. Around the Li vacancy (−), its 6 nearest S (at first 2.60 to 2.68 Å away) move by under 0.05 Å on average.", "HSE06 often falls short in a gap this wide. DD-RSH-CAM, a hybrid whose exact exchange follows the crystal's screening in r²SCAN, puts the band edges 4.4 eV apart, by our DFT code and without spin–orbit coupling. With its edges in place of HSE06's, the same defects would give a p-type limit of 0.31 eV and an n-type limit of 1.74 eV. In our tests on four oxides and nitrides, published n-type limits lay within about 0.2 eV of DD-RSH-CAM's, and three p-type ones between the two hybrids'.", "The P vacancy (2+), the S vacancy (4+), the S vacancy (3+), interstitial P (5+), interstitial P (4+), interstitial S (4+), interstitial S (3+), P on Li (4+), P on Li (3+), P on S (7+), P on S (6+), S on P (3+) and S on P (2+) are left out, since each doesn't hold that charge here, and takes electrons from the valence band or from distant atoms. The S vacancy (3−), P on Li (3−), P on Li (5−) and S on P (6−) are left out, since each doesn't hold that charge here, and gives electrons to the conduction band or to distant atoms. Whether a defect holds a charge was tested only in PBEsol or r²SCAN, so a state that is left out might be held with the Fermi level between r²SCAN's band edge and HSE06's. The p-type limit lies beyond r²SCAN's own band edge, so such a state could pin the Fermi level sooner.", "The remaining notes are on the crystal's structure and ground state.", "Learned potentials relaxed some other structures of this formula and put them higher, and DFT didn't calculate them, so one may still be lower."]}, "run_times": {"this_property": ["Our DFT code, r²SCAN single point (36 atoms, 18 k-points): 13 s on 4 vCPUs (Intel Xeon).", "Our DFT code, HSE06 single point with band energies (36 atoms, 9 k-points, bands at 2 k-points): 2.0 min on 16 vCPUs (Intel Xeon).", "Our DFT code, r²SCAN single point with band energies (36 atoms, 36 k-points, bands at 4 k-points): 13 s on 16 vCPUs (AMD EPYC).", "Our DFT code, r²SCAN DFPT Γ-point phonons, permittivity and Born charges with their ground state (36 atoms, 18 k-points, further k-points of its own for the field's response): 63 s on 16 vCPUs (Intel Xeon).", "pydefect, finite-size charge corrections, 368 runs: 1 to 3 s each on 4 vCPUs, summing to 13 min.", "Our DFT code, r²SCAN DFPT permittivity and Born charges with their ground state (36 atoms, 18 k-points, further k-points of its own for the field's response): 36 s on 16 vCPUs (AMD EPYC).", "Our DFT code, RPA@r²SCAN dielectric matrix at one q-point with its ground state (36 atoms, 2 k-points, 2,653 empty bands, 100 eV screening cutoff): 5.5 min on 16 vCPUs (Intel Xeon).", "Our DFT code, DD-RSH-CAM single point (36 atoms, 9 k-points): 69 s on 16 vCPUs (Intel Xeon).", "Our DFT code, DD-RSH-CAM's screened stand-in single point with band energies (36 atoms, 9 k-points, bands at 2 k-points): 2.0 min on 16 vCPUs (Intel Xeon).", "Its runs, timed or not, include those on the perfect crystal, and any on an element, but not those behind its hull of competing phases."]}}